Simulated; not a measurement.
{"formula": "Na3La3ZrTe8", "space_group": "R-3m", "property": "orbital make-up of the electronic states", "method": {"name": "r²SCAN+rVV10, with Löwdin's projections of the states", "program": "our DFT code", "known_error": "In our tests on 61 crystals, our DFT code and VASP agreed within 0.05 eV on a centre and 1 point on a share nine times in ten, but another choice of orbitals often changes a share by 10 to 60% of itself, and typically moves a centre by 0.1 eV, or by 0.3 for an early metal's d and 0.7 for a metal's p."}, "notes": ["Our DFT code projects the states on free atoms' orbitals, made orthogonal by Löwdin's method, and our own script averages over energy, so counts and shares are approximate.", "A shell's centre is the mean energy of the middle 80% of its filled states, over all its element's atoms, and its marks are the means around their 10% and 90% points. Its count includes its share of the bonds, so a formally empty shell has one too.", "Energies are from the valence-band top, and states are counted down to −12 eV, or −17 for La 5d, Zr 4d, Te 5s and Te 5p. A shell may have gaps between its marks, so its centre is a mean and needn't be a level. Weight in a distant band can pull a mark far out, and the centre too.", "The shares of the highest filled and the lowest empty state are means over any states that are degenerate with them. Those within 0.3 eV can differ, since a flatter band nearby can outweigh that state.", "The rest of the states lies in shells that aren't named, such as most elements' outer s, or in no orbital, as between the atoms. Most metals' empty p shells aren't projected on, so their neighbours' counts and shares take in part of that weight.", "The d shell of La is wide enough to take in part of the neighbours' states, so its weight in the filled states can be too high.", "The f shell of La is empty in the free atom, so its count is mixed in from other states, and its weight in the filled states depends much on the projection.", "These states are calculated without spin–orbit coupling, which would split Te 5p.", "The remaining notes are on the crystal's structure and ground state.", "The gap in r²SCAN+rVV10 is typically 20 to 30% too narrow, by our tests.", "With spin–orbit coupling a gap in r²SCAN+rVV10 is usually too narrow, so it needn't be nearer the real one than the gap without."], "structure": {"cell": {"a": 9.051, "c": 22.249}, "sites": [["Na", "9d", 0.5, 0, 0.5], ["La", "9e", 0.5, 0, 0], ["Zr", "3a", 0, 0, 0], ["Te", "6c", 0, 0, 0.2502], ["Te", "18h", 0.154, 0.846, 0.0773]], "relaxed_in": "r²SCAN+rVV10", "starting_structure": "a calculated one from the Alexandria database"}, "values": {"filled_shells": {"La 5d": {"electrons_per_atom": 1.8, "centre_eV": null, "lower_mark_eV": null, "upper_mark_eV": -0.9}, "La 4f": {"electrons_per_atom": 0.2, "centre_eV": -0.88, "lower_mark_eV": -3.2, "upper_mark_eV": -0.2}, "Zr 4d": {"electrons_per_atom": 2.6, "centre_eV": null, "lower_mark_eV": null, "upper_mark_eV": -1.2}, "Te 5s": {"electrons_per_atom": 1.8, "centre_eV": -9.96, "lower_mark_eV": -10.3, "upper_mark_eV": -9.4}, "Te 5p": {"electrons_per_atom": 4.7, "centre_eV": -1.55, "lower_mark_eV": -2.7, "upper_mark_eV": -0.5}}, "shares_within_0.3_eV_of_the_valence_band_top_percent": {"Te 5p": 89, "La 4f": 5, "La 5d": 3, "Zr 4d": 1, "the rest": 2}, "shares_within_0.3_eV_of_the_conduction_band_bottom_percent": {"Zr 4d": 54, "La 5d": 25, "Te 5p": 10, "La 4f": 2, "Te 5s": 1, "the rest": 7}, "shares_of_the_highest_filled_state_percent": {"Te 5p": 91, "La 4f": 8, "the rest": 1}, "shares_of_the_lowest_empty_state_percent": {"Zr 4d": 43, "La 5d": 41, "Te 5p": 10, "Te 5s": 1, "the rest": 5}}, "ground_state": {"method": "r²SCAN+rVV10", "program": "our DFT code", "energy_above_hull_meV_per_atom": 36, "magnetic_order": "none"}, "notes_on_the_results": {"notes": ["Part of La 5d lies far down, among the s bands, which pull its lower mark down to −8.7 eV, and can pull its centre too, which comes out at −2.34 eV, so neither is given as a value.", "Part of Zr 4d lies far down, among the s bands, which pull its lower mark down to −6.2 eV, and can pull its centre too, which comes out at −2.05 eV, so neither is given as a value."]}, "run_times": {"this_property": ["Our DFT code, r²SCAN+rVV10 single point with density of states (15 atoms, 4×4×4 k-mesh, 8×8×8 k-mesh for the density of states): 45 s on 16 vCPUs (Intel Xeon)."]}}